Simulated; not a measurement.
{"formula": "CuGaRhSe4", "space_group": "P4_122", "property": "relaxed structure and formation energy", "method": {"name": "r²SCAN", "program": "dft", "known_error": "On compounds other than oxides and halides in our tests, it missed measured formation enthalpies by 0.06 eV per atom and volumes by 1.6% on average. Its competing phases and elements may have used any of our builds. Put on one zero, their energies agreed within 0.13 meV per atom in nine of ten, but about one magnetic run in fifty ended in another state."}, "notes": ["A learned potential took the relaxation's first steps, and DFT finished it. No distortion of lower symmetry was looked for, except any that an order of spins or orbitals brings, so the crystal may be unstable against one.", "The hull is built from a list of measured and predicted phases of these elements, in the same method. Most of those were relaxed by a learned potential and then loosely by DFT, which in a few left the potential's cell as it was.", "In our tests the cohesive energies of 22 transition metals missed by 0.4 eV per atom on average, and a compound carries its elements' errors in proportion.", "The states at the Fermi level are averaged over about 0.1 eV.", "A label such as Se1 counts that element's sites, in the structure's order.", "The formation energy is relative to fcc Cu, α-Ga, fcc Rh and trigonal Se.", "Our list of phases has no other structure of this formula, so none was compared."], "structure": {"cell": {"a": 7.369, "c": 10.442}, "sites": [["Cu", "4c", 0.2579, 0.2579, 0.375], ["Ga", "4a", 0, 0.244, 0], ["Rh", "4b", 0.5, 0.2479, 0], ["Se", "8d", 0.0141, 0.2584, 0.7517], ["Se", "8d", 0.2569, 0.4824, 0.9877]], "relaxed_in": "r²SCAN", "before_relaxation": {"source": "a calculated one from the Open Quantum Materials Database", "space_group": "P4_122", "cell": {"a": 7.442, "c": 10.498}, "sites": [["Cu", "4c", 0.2624, 0.2624, 0.375], ["Ga", "4a", 0, 0.2381, 0], ["Rh", "4b", 0.5, 0.2446, 0], ["Se", "8d", 0.0113, 0.2602, 0.7506], ["Se", "8d", 0.2575, 0.4771, 0.9873]]}}, "values": {"formation_energy_eV_per_atom": -0.482, "energy_above_hull_meV_per_atom": 68, "cohesive_energy_eV_per_atom": 3.67, "band_gap_eV": 0.0, "states_at_fermi_level_per_eV_per_atom": 0.79, "unenhanced_sommerfeld_coefficient_mJ_per_K2_per_mol_of_atoms": 1.86, "density_g_per_cm3": 6.47, "volume_Å3_per_atom": 20.25, "magnetic_order": "none", "dimensions_of_bonding": 3, "is_polar": false, "nearest_neighbours_Å": {"Cu–Se": 2.39, "Rh–Se": 2.48, "Ga–Se": 2.55}, "neighbours": {"Cu": "4 Se (2 at 2.39 and 2 at 2.40 Å) [CuSe₄ tetrahedron]", "Ga": "6 Se (2 at 2.55, 2 at 2.59 and 2 at 2.60 Å) [GaSe₆ octahedron, angles 84 to 97°]", "Rh": "6 Se (2 at 2.48 and 4 at 2.49 Å) [RhSe₆ octahedron, angles 84 to 94°]", "Se1": "1 Cu at 2.40 Å, 1 Rh at 2.48 Å and 2 Ga at 2.55 and 2.60 Å", "Se2": "1 Cu at 2.39 Å, 2 Rh at 2.49 Å and 1 Ga at 2.59 Å"}, "shortest_distances_of_other_pairs_Å": {"Ga–Ga": 3.64, "Ga–Rh": 3.68, "Rh–Rh": 3.7}, "lowest_mixture_of_other_formulas": [{"formula": "CuGaSe2", "space_group": "I-42d", "share_of_atoms": 0.571, "formation_energy_eV_per_atom": -0.575, "structure_is_from": "the Materials Project"}, {"formula": "RhSe2", "space_group": "Pnma", "share_of_atoms": 0.429, "formation_energy_eV_per_atom": -0.517, "structure_is_from": "the Materials Project"}], "energy_above_that_mixture_meV_per_atom": 68}, "notes_on_the_results": {"notes": ["Through its 4 Se, Cu shares corners with 6 Ga and 6 Rh. Through its 6 Se, Ga shares edges with 2 Ga and 4 Rh, and corners with 6 Cu. Through its 6 Se, Rh shares edges with 4 Ga and 2 Rh, and corners with 6 Cu.", "No lower state came from starting with parallel or opposed spins.", "Its Fermi level lies about 0.3 eV below a gap of about 1.1 eV, with 4 holes between them for every 28 atoms."]}, "run_times": {"relaxation_and_ground_state": ["The learned potential PET-MAD, first guess at the structure, which DFT may not use (28 atoms): 13 s on 4 vCPUs (Intel Xeon).", "r²SCAN single point, 2 runs (28 atoms): 81 s (64 k-points, light settings) and 2.0 min (3×3×3 k-mesh, spin-polarised) on 4 vCPUs (Intel Xeon).", "r²SCAN single point, 10 runs: from 34 s (28 atoms, 64 k-points, spin-polarised, light settings) to 3.3 min (56 atoms, 32 k-points, spin-polarised, light settings) on 16 vCPUs, summing to 14 min.", "r²SCAN relaxation (28 atoms, 64 k-points, 5 steps): 51 s on 16 vCPUs (Intel Xeon).", "r²SCAN single point with band energies (28 atoms, 96 k-points, bands at 66 k-points): 60 s on 16 vCPUs (Intel Xeon).", "Together these used 4.4 vCPU-hours."]}}